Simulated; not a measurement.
{"formula": "C22H32MnN12O10", "space_group": "P-1", "property": "orbital make-up of the electronic states", "method": {"name": "r²SCAN+rVV10, with Löwdin's projections of the states", "program": "our DFT code", "known_error": "In our tests on 61 crystals, our DFT code and VASP agreed within 0.05 eV on a centre and 1 point on a share nine times in ten, but another choice of orbitals often changes a share by 10 to 60% of itself, and typically moves a centre by 0.1 eV, or by 0.3 for an early metal's d and 0.7 for a metal's p."}, "notes": ["Our DFT code projects the states on free atoms' orbitals, made orthogonal by Löwdin's method, and our own script averages over energy, so counts and shares are approximate.", "A shell's centre is the mean energy of the middle 80% of its filled states, over all its element's atoms, and its marks are the means around their 10% and 90% points. Its count includes its share of the bonds, so a formally empty shell has one too.", "Energies are from the valence-band top, and states are counted down to −12 eV. A shell may have gaps between its marks, so its centre is a mean and needn't be a level. Weight in a distant band can pull a mark far out, and the centre too.", "The shares of the highest filled and the lowest empty state are means over any states that are degenerate with them. Those within 0.3 eV can differ, since a flatter band nearby can outweigh that state.", "The rest of the states lies in shells that aren't named, such as most elements' outer s, or in no orbital, as between the atoms. Most metals' empty p shells aren't projected on, so their neighbours' counts and shares take in part of that weight.", "The remaining notes are on the crystal's structure and ground state.", "Without a U, the gap in r²SCAN+rVV10 of a compound with moments on an open d shell can be several times too narrow.", "r²SCAN+rVV10 can choose the wrong magnetic order, or give one to a crystal that really has none."], "caution": "Some of these results are doubtful; see the notes after them.", "structure": {"cell": {"a": 8.412, "b": 8.766, "c": 10.87, "alpha": 110.21, "beta": 107.62, "gamma": 102.61}, "sites": [["Mn", "1a", 0, 0, 0], ["C", "2i", 0.0697, 0.2838, 0.452], ["C", "2i", 0.1157, 0.4934, 0.8877], ["C", "2i", 0.1841, 0.1698, 0.6231], ["C", "2i", 0.2567, 0.4595, 0.9646], ["C", "2i", 0.2873, 0.637, 0.8065], ["C", "2i", 0.3327, 0.1319, 0.6923], ["C", "2i", 0.3627, 0.2635, 0.4978], ["C", "2i", 0.3325, 0.7362, 0.4488], ["C", "2i", 0.4225, 0.5163, 0.96], ["C", "2i", 0.4346, 0.6049, 0.8757], ["C", "2i", 0.486, 0.1642, 0.6675], ["O", "2i", 0.0441, 0.1501, 0.6402], ["O", "2i", 0.0739, 0.9227, 0.1728], ["O", "2i", 0.1266, 0.277, 0.1617], ["O", "2i", 0.2486, 0.0114, 0.9874], ["O", "2i", 0.3708, 0.3168, 0.4085], ["N", "2i", 0.1287, 0.5826, 0.8113], ["N", "2i", 0.2118, 0.2371, 0.5282], ["N", "2i", 0.3598, 0.0641, 0.7881], ["N", "2i", 0.3973, 0.8827, 0.2535], ["N", "2i", 0.4796, 0.9433, 0.1815], ["N", "2i", 0.5031, 0.2291, 0.5728], ["H", "2i", -0.0154, 0.4462, 0.887], ["H", "2i", 0.0206, 0.7116, 0.4948], ["H", "2i", 0.0026, 0.8131, 0.6603], ["H", "2i", 0.0107, 0.896, 0.2294], ["H", "2i", 0.0359, 0.3228, 0.1844], ["H", "2i", 0.1278, 0.4106, 0.457], ["H", "2i", 0.188, 0.9039, 0.2071], ["H", "2i", 0.211, 0.2888, 0.2524], ["H", "2i", 0.2331, 0.3881, 0.0251], ["H", "2i", 0.2675, 0.8242, 0.4266], ["H", "2i", 0.2836, 0.0281, 0.9126], ["H", "2i", 0.2973, 0.712, 0.746], ["H", "2i", 0.2423, 0.6019, 0.3758], ["H", "2i", 0.3437, 0.9905, 0.052], ["H", "2i", 0.3664, 0.7577, 0.5597], ["H", "2i", 0.4422, 0.3463, 0.134]], "relaxed_in": "r²SCAN+rVV10", "starting_structure": "a measured one from the Crystallography Open Database"}, "values": {"filled_shells": {"Mn 3d": {"electrons_per_atom": 5.2, "centre_eV": -1.47, "lower_mark_eV": -5.1, "upper_mark_eV": -0.1}, "C 2p": {"electrons_per_atom": 2.5, "centre_eV": -6.63, "lower_mark_eV": -10.4, "upper_mark_eV": -2.8}, "O 2p": {"electrons_per_atom": 4.9, "centre_eV": -5.4, "lower_mark_eV": -9.2, "upper_mark_eV": -2.8}, "N 2p": {"electrons_per_atom": 3.1, "centre_eV": -5.52, "lower_mark_eV": -9.9, "upper_mark_eV": -2.5}, "H 1s": {"electrons_per_atom": 0.5, "centre_eV": -7.39, "lower_mark_eV": -10.0, "upper_mark_eV": -4.7}}, "shares_within_0.3_eV_of_the_valence_band_top_percent": {"Mn 3d": 74, "O 2p": 19, "H 1s": 1, "N 2p": 1, "the rest": 5}, "shares_within_0.3_eV_of_the_conduction_band_bottom_percent": {"C 2p": 68, "N 2p": 27, "O 2p": 1, "H 1s": 1, "the rest": 3}, "shares_of_the_highest_filled_state_percent": {"Mn 3d": 73, "O 2p": 20, "N 2p": 1, "H 1s": 1, "the rest": 6}, "shares_of_the_lowest_empty_state_percent": {"C 2p": 69, "N 2p": 27, "O 2p": 1, "H 1s": 1, "the rest": 3}, "other_spins_edge_below_the_valence_band_top_eV": 1.64, "other_spins_edge_above_the_conduction_band_bottom_eV": 0.0, "top_and_bottom_have_opposite_spins": false}, "ground_state": {"method": "r²SCAN+rVV10", "program": "our DFT code", "energy_above_hull_meV_per_atom": 181, "magnetic_order": "ferromagnetic", "kind_of_order_is_decided_in_this_method": false}, "notes_on_the_results": {"notes": ["What a shell has below the lowest energy that is counted, as in the 2s bands of N, O and F, is left out, so its count can be short. That limit may run through a band here, so the marks and centres of C 2p and H 1s may depend on it.", "The remaining notes are on the crystal's structure and ground state.", "Its volume ends 8% smaller than in the measured structure from which it began. The calculation leaves out thermal and zero-point expansion.", "The magnetic order is undecided, since the lowest states are too close to rank with confidence. The spins lie 8.4 Å or more apart and hardly couple, so they would be paramagnetic at all but the lowest temperatures."]}, "run_times": {"this_property": ["Our DFT code, r²SCAN+rVV10 single point with density of states (77 atoms, 48 k-points, 336-point k-mesh for the density of states, spin-polarised): 6.8 min on 16 vCPUs (AMD EPYC)."]}}